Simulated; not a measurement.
{"formula": "NaAg2RuBr8", "space_group": "P2/m", "property": "one free layer's structure and bands, and the energy to peel it off the crystal", "method": {"name": "r²SCAN+rVV10, with HSE06 for the gap that is marked so", "program": "dft", "known_error": "Layers with moments or a Hubbard U are all but untested against measurement, and in our tests of r²SCAN+rVV10 on others its exfoliation energies lay within the wide scatter of measurements for three crystals and 35% under the one measurement for a fourth, the gaps of 11 monolayers were on average a fifth narrower than tunnelling spectra give on a substrate (which itself narrows them), and the ionisation energies of three dichalcogenides were within 0.15 eV of the usual values on a substrate, so that with the narrow gaps their affinities came out 0.4 to 0.6 eV too large, while wide-gap BN's ionisation energy was 1.5 eV too small. Those tests were all without HSE06."}, "notes": ["The gap is called direct or indirect in the zone of the layer's magnetic cell.", "X lies along the layer's a, and Y along its b.", "The layer's values leave out spin–orbit coupling.", "The free layer keeps the order of spins that it has within the crystal, and no other was tried.", "Without a Hubbard U, r²SCAN can turn an insulating oxide or halide with moments into a metal, so the real layer may have a much wider gap.", "The shortest contact between the crystal's layers is Br–Br.", "The layer was relaxed with about 14 Å of vacuum between its images, keeping its symmetry, and wasn't tested for distortions or unstable vibrations. Its cell is converged to about 0.3% by its stress, with any steps made between relaxations in fixed cells.", "The space group and the ground state are the bulk crystal's, as are the sizes of the errors in the later notes, though their warnings about the method hold for the layer too.", "The remaining notes are on the crystal's structure and ground state.", "Without a U, r²SCAN+rVV10 can turn an insulating oxide or halide with moments into a metal.", "r²SCAN+rVV10 can give a metal moments that are too large, or that the real one lacks, and can choose the wrong order."], "caution": "Some of these results are doubtful; see the notes after them.", "values": {"exfoliation_energy_meV_per_Å2": 15.2, "exfoliation_energy_meV_per_atom": 69, "layer_band_gap_eV": 0.08, "layer_gap_is_direct": null, "layer_least_direct_gap_eV": 0.1, "layer_least_direct_gap_at": "S", "layer_band_gap_hse06_eV": 0.35, "layer_ionisation_energy_eV": 6.56, "layer_electron_affinity_eV": 6.47, "layer_magnetic_order": "antiferromagnetic", "layer_thickness_between_outermost_nuclei_Å": 3.17, "layer_strain_when_freed_percent": {"least": -0.6, "greatest": 0.2}, "layer_spacing_in_the_crystal_Å": 5.91, "shortest_contact_between_layers_Å": 3.55}, "structure": {"free_layer": {"layer_group_in_its_standard_setting": "p2/m11", "cell": {"a": 6.834, "b": 15.865, "gamma": 90.0}, "columns": ["element", "x", "y", "height_Å", "moment_within_its_sphere_μB"], "atoms": [["Na", 0.0, 0.25, 0.0, 0.0], ["Na", 0.0, 0.75, 0.0, 0.0], ["Ag", 0.5, 0.1319, 0.0, -0.18], ["Ag", 0.5, 0.3681, 0.0, 0.18], ["Ag", 0.5, 0.6319, 0.0, 0.18], ["Ag", 0.5, 0.8681, 0.0, -0.18], ["Ru", 0.0, 0.0, 0.0, -1.3], ["Ru", 0.0, 0.5, 0.0, 1.3], ["Br", 0.6486, 0.25, -1.585, 0.0], ["Br", 0.6486, 0.75, -1.585, 0.0], ["Br", 0.1354, 0.1082, -1.547, -0.05], ["Br", 0.1354, 0.3918, -1.547, 0.05], ["Br", 0.1354, 0.6082, -1.547, 0.05], ["Br", 0.1354, 0.8918, -1.547, -0.05], ["Br", 0.6868, 0.0, -1.288, -0.12], ["Br", 0.6868, 0.5, -1.288, 0.12], ["Br", 0.3132, 0.0, 1.288, -0.12], ["Br", 0.3132, 0.5, 1.288, 0.12], ["Br", 0.8646, 0.1082, 1.547, -0.05], ["Br", 0.8646, 0.3918, 1.547, 0.05], ["Br", 0.8646, 0.6082, 1.547, 0.05], ["Br", 0.8646, 0.8918, 1.547, -0.05], ["Br", 0.3514, 0.25, 1.585, 0.0], ["Br", 0.3514, 0.75, 1.585, 0.0]], "relaxed_in": "r²SCAN+rVV10"}, "bulk_crystal": {"cell": {"a": 6.423, "b": 7.982, "c": 6.822, "beta": 113.11}, "sites": [["Na", "1a", 0, 0, 0], ["Ag", "2k", 0, 0.2355, 0.5], ["Ru", "1b", 0, 0.5, 0], ["Br", "2m", 0.2695, 0, 0.7475], ["Br", "2n", 0.2198, 0.5, 0.7688], ["Br", "4o", 0.2593, 0.2842, 0.2323]], "relaxed_in": "r²SCAN+rVV10", "starting_structure": "a calculated one from the Alexandria database"}}, "ground_state": {"method": "r²SCAN+rVV10", "program": "dft", "energy_above_hull_meV_per_atom": 10, "magnetic_order": "antiferromagnetic"}, "notes_on_the_results": {"notes": ["The layer's gap comes out indirect, with its valence top at X and its conduction bottom at S, but by under 0.1 eV, too little for the method to settle.", "In HSE06, by the DFT code, at the same positions and without spin–orbit coupling, the layer's gap is 0.35 eV. The crystal's gap in HSE06 is zero.", "The cell given is the layer's magnetic one, with 2 times the area of its chemical cell.", "The remaining notes are on the crystal's structure and ground state.", "The ground state leaves out spin–orbit coupling, which is strong on Ru, and can change or remove the moments, and with them the order and any gap."]}, "run_times": {"this_property": ["r²SCAN+rVV10 single point, 12 runs (24 atoms, spin-polarised): from 78 s (32 k-points, cell with vacuum) to 6.0 min (352 k-points) on 16 vCPUs, summing to 39 min.", "r²SCAN+rVV10 relaxation in a fixed cell, 4 runs (24 atoms, 32 k-points, spin-polarised, cell with vacuum): from 47 s (5 steps) to 2.6 min (4 steps) on 16 vCPUs, summing to 7.4 min.", "r²SCAN+rVV10 single point with band energies, 2 runs (24 atoms, 32 k-points, spin-polarised, cell with vacuum): 1.9 min (bands at 62 k-points) and 2.2 min (bands at 31 k-points) on 16 vCPUs.", "HSE06 single point with band energies, 5 runs (24 atoms, spin-polarised): from 1.8 min (24 k-points, bands at 5 k-points) to 5.7 min (4 k-points, bands at 11 k-points, cell with vacuum) on 32 vCPUs (Intel Xeon), summing to 17 min.", "PBEsol+U single point, 10 runs (24 atoms, spin-polarised): from 23 s (9 k-points) to 2.0 min (3 k-points, cell with vacuum) on 4 vCPUs (Intel Xeon), summing to 11 min.", "PBEsol+U search for the lowest filling of the orbitals, 2 runs (24 atoms, spin-polarised, light settings): 5.9 min (9 k-points) and 9.0 min (3 k-points, cell with vacuum) on 4 vCPUs (Intel Xeon).", "Together these used 24 vCPU-hours."]}}